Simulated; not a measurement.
{"series": "A molecule breaks one of a surface atom's bonds (the etchant: HBr; the proton's relay: none; the atom's end groups: (OH); the atom's bonds to the solid: 3; the kind of bond: one to the solid)", "what_changes": "the surface and its site, and where an atom has unlike bonds the one that breaks", "about": "These values are gathered from the members' own records, and the series may have further members that aren't given here. A pair of members is compared in the methods that have both. The methods disagree on it if two put it in opposite orders, each by more than any stated margin, and it's otherwise too close to tell if one is within that margin. Signs are counted likewise. A percentage is null where the mean size is within the margin. Agreement between methods doesn't show that they're right.", "quantities": [{"quantity": "the barrier from the lowest earlier minimum on the surface to the saddle, in eV", "methods_and_checks": [{"for": ["Si(100)-(2×1), with one OH and one H on each dimer, and every OH on the same side of the row; site 1; (*Si)₂(*SiH)Si(OH); bond to *Si (a back bond)", "Si₀.₅Ge₀.₅(100), with OH on each dimer's Si and H on its Ge, on alternate sides of the row; site 6; (*GeH)(*Si)₂Si(OH); bond to *GeH (a dimer bond)", "Si₀.₅Ge₀.₅(100), with OH on each dimer's Si and H on its Ge, on alternate sides of the row; site 6; (*GeH)(*Si)₂Si(OH); bond to *Si (a back bond)"], "about": "Plane-wave PAW DFT on slabs in the DFT code, with no zero-point terms. A learned potential proposed the structures, r²SCAN+rVV10 converged them, and any other method is a single point on those. Where 17 saddles from the same search were set against experiments, mostly for small molecules on silicon and metals, r²SCAN+rVV10's energy from the gas was off by 0.38 eV on average (70% of their mean size), and too low in 16. Against seven measured activation energies of eliminations from silanes, halodisilanes and germanes in the gas, r²SCAN+rVV10 with zero-point terms was off by 0.18 eV on average (8%), and missed our mark on the changes between like reactions (0.28 eV off, or about 100% of their mean size). On those molecules ωB97M-V (7%) and CCSD(T) (5%) met our marks. The highest step of one atom's removal didn't predict the measured activation energies of eight whole etches of Si and SiO₂, and missed our mark. Three of those, all by halogens or their atoms, had a stage for which no path to a stable product was found, and the other five were off by 0.8 eV on average (about 80%). RPBE has no dispersion term, so can put a state that dispersion binds, as it does a large adsorbed molecule, far too high. The methods' agreement is therefore also counted without it."}, {"for": ["Si(100)-(2×1), with one OH and one H on each dimer, and every OH on the same side of the row; site 1; (*Si)₂(*SiH)Si(OH); bond to *SiH (a dimer bond)"], "about": "Plane-wave PAW DFT on slabs in the DFT code, with no zero-point terms. A learned potential proposed the structures, r²SCAN+rVV10 converged them, and any other method is a single point on those. Where 17 saddles from the same search were set against experiments, mostly for small molecules on silicon and metals, r²SCAN+rVV10's energy from the gas was off by 0.38 eV on average (70% of their mean size), and too low in 16. Against seven measured activation energies of eliminations from silanes, halodisilanes and germanes in the gas, r²SCAN+rVV10 with zero-point terms was off by 0.18 eV on average (8%), and missed our mark on the changes between like reactions (0.28 eV off, or about 100% of their mean size). On those molecules ωB97M-V (7%) and CCSD(T) (5%) met our marks. The highest step of one atom's removal didn't predict the measured activation energies of eight whole etches of Si and SiO₂, and missed our mark. Three of those, all by halogens or their atoms, had a stage for which no path to a stable product was found, and the other five were off by 0.8 eV on average (about 80%). RPBE has no dispersion term, so can put a state that dispersion binds, as it does a large adsorbed molecule, far too high. The methods' agreement is therefore also counted without it. A value “on a cluster” is a hybrid's on the slab, corrected to the named method on a cluster that is cut from it, and so isn't independent of that hybrid's."}], "members": [{"member": "Si(100)-(2×1), with one OH and one H on each dimer, and every OH on the same side of the row; site 1; (*Si)₂(*SiH)Si(OH); bond to *Si (a back bond)", "note": "No path was found."}, {"member": "Si(100)-(2×1), with one OH and one H on each dimer, and every OH on the same side of the row; site 1; (*Si)₂(*SiH)Si(OH); bond to *SiH (a dimer bond)", "note": "In its adsorbed state a proton is shared or has passed to a base.", "r²SCAN+rVV10": 1.0, "CCSD(T) on a cluster": 1.18, "HSE06-D3(BJ)": 1.1, "rev-vdW-DF2": 0.95, "RPBE": 1.17, "ωB97M-V": 1.17}, {"member": "Si₀.₅Ge₀.₅(100), with OH on each dimer's Si and H on its Ge, on alternate sides of the row; site 6; (*GeH)(*Si)₂Si(OH); bond to *GeH (a dimer bond)", "note": "No path was found."}, {"member": "Si₀.₅Ge₀.₅(100), with OH on each dimer's Si and H on its Ge, on alternate sides of the row; site 6; (*GeH)(*Si)₂Si(OH); bond to *Si (a back bond)", "note": "Its own record lists a doubt. ", "r²SCAN+rVV10": 0.69, "HSE06-D3(BJ)": 0.81, "rev-vdW-DF2": 0.7, "RPBE": 1.08, "ωB97M-V": 0.92}], "agreement": {"margin": 0.03, "all methods but CCSD(T) on a cluster and RPBE": {"on_each_member's_sign": {"agree": 2, "disagree": 0}, "on_each_pair's_order": {"agree": 1, "disagree": 0}}, "all methods": {"on_each_member's_sign": {"agree": 2, "disagree": 0}, "on_each_pair's_order": {"agree": 1, "disagree": 0}}, "HSE06-D3(BJ) against r²SCAN+rVV10": {"on_each_member's_sign": {"agree": 2, "disagree": 0}, "on_each_pair's_order": {"agree": 1, "disagree": 0}, "mean_difference": 0.11, "mean_absolute_difference_as_percent_of_the_mean_size": 13.0, "mean_absolute_difference_in_changes_between_members_as_percent_of_their_mean_size": 6.5}, "rev-vdW-DF2 against r²SCAN+rVV10": {"on_each_member's_sign": {"agree": 2, "disagree": 0}, "on_each_pair's_order": {"agree": 1, "disagree": 0}, "mean_difference": -0.02, "mean_absolute_difference_as_percent_of_the_mean_size": 3.6, "mean_absolute_difference_in_changes_between_members_as_percent_of_their_mean_size": 19.4}, "ωB97M-V against r²SCAN+rVV10": {"on_each_member's_sign": {"agree": 2, "disagree": 0}, "on_each_pair's_order": {"agree": 1, "disagree": 0}, "mean_difference": 0.2, "mean_absolute_difference_as_percent_of_the_mean_size": 23.7, "mean_absolute_difference_in_changes_between_members_as_percent_of_their_mean_size": 19.4}, "RPBE against r²SCAN+rVV10": {"on_each_member's_sign": {"agree": 2, "disagree": 0}, "on_each_pair's_order": {"agree": 1, "disagree": 0}, "mean_difference": 0.28, "mean_absolute_difference_as_percent_of_the_mean_size": 33.1, "mean_absolute_difference_in_changes_between_members_as_percent_of_their_mean_size": 71.0}}}, {"quantity": "the largest rise on the whole way from the reactants to the products, any desorption included, in eV", "methods_and_checks": [{"for": ["Si(100)-(2×1), with one OH and one H on each dimer, and every OH on the same side of the row; site 1; (*Si)₂(*SiH)Si(OH); bond to *Si (a back bond)", "Si₀.₅Ge₀.₅(100), with OH on each dimer's Si and H on its Ge, on alternate sides of the row; site 6; (*GeH)(*Si)₂Si(OH); bond to *GeH (a dimer bond)", "Si₀.₅Ge₀.₅(100), with OH on each dimer's Si and H on its Ge, on alternate sides of the row; site 6; (*GeH)(*Si)₂Si(OH); bond to *Si (a back bond)"], "about": "Plane-wave PAW DFT on slabs in the DFT code, with no zero-point terms. A learned potential proposed the structures, r²SCAN+rVV10 converged them, and any other method is a single point on those. Where 17 saddles from the same search were set against experiments, mostly for small molecules on silicon and metals, r²SCAN+rVV10's energy from the gas was off by 0.38 eV on average (70% of their mean size), and too low in 16. Against seven measured activation energies of eliminations from silanes, halodisilanes and germanes in the gas, r²SCAN+rVV10 with zero-point terms was off by 0.18 eV on average (8%), and missed our mark on the changes between like reactions (0.28 eV off, or about 100% of their mean size). On those molecules ωB97M-V (7%) and CCSD(T) (5%) met our marks. The highest step of one atom's removal didn't predict the measured activation energies of eight whole etches of Si and SiO₂, and missed our mark. Three of those, all by halogens or their atoms, had a stage for which no path to a stable product was found, and the other five were off by 0.8 eV on average (about 80%). RPBE has no dispersion term, so can put a state that dispersion binds, as it does a large adsorbed molecule, far too high. The methods' agreement is therefore also counted without it."}, {"for": ["Si(100)-(2×1), with one OH and one H on each dimer, and every OH on the same side of the row; site 1; (*Si)₂(*SiH)Si(OH); bond to *SiH (a dimer bond)"], "about": "Plane-wave PAW DFT on slabs in the DFT code, with no zero-point terms. A learned potential proposed the structures, r²SCAN+rVV10 converged them, and any other method is a single point on those. Where 17 saddles from the same search were set against experiments, mostly for small molecules on silicon and metals, r²SCAN+rVV10's energy from the gas was off by 0.38 eV on average (70% of their mean size), and too low in 16. Against seven measured activation energies of eliminations from silanes, halodisilanes and germanes in the gas, r²SCAN+rVV10 with zero-point terms was off by 0.18 eV on average (8%), and missed our mark on the changes between like reactions (0.28 eV off, or about 100% of their mean size). On those molecules ωB97M-V (7%) and CCSD(T) (5%) met our marks. The highest step of one atom's removal didn't predict the measured activation energies of eight whole etches of Si and SiO₂, and missed our mark. Three of those, all by halogens or their atoms, had a stage for which no path to a stable product was found, and the other five were off by 0.8 eV on average (about 80%). RPBE has no dispersion term, so can put a state that dispersion binds, as it does a large adsorbed molecule, far too high. The methods' agreement is therefore also counted without it. A value “on a cluster” is a hybrid's on the slab, corrected to the named method on a cluster that is cut from it, and so isn't independent of that hybrid's."}], "members": [{"member": "Si(100)-(2×1), with one OH and one H on each dimer, and every OH on the same side of the row; site 1; (*Si)₂(*SiH)Si(OH); bond to *Si (a back bond)", "note": "No path was found."}, {"member": "Si(100)-(2×1), with one OH and one H on each dimer, and every OH on the same side of the row; site 1; (*Si)₂(*SiH)Si(OH); bond to *SiH (a dimer bond)", "note": "In its adsorbed state a proton is shared or has passed to a base.", "r²SCAN+rVV10": 1.0, "CCSD(T) on a cluster": 1.18, "HSE06-D3(BJ)": 1.1, "rev-vdW-DF2": 0.95, "RPBE": 1.17, "ωB97M-V": 1.17}, {"member": "Si₀.₅Ge₀.₅(100), with OH on each dimer's Si and H on its Ge, on alternate sides of the row; site 6; (*GeH)(*Si)₂Si(OH); bond to *GeH (a dimer bond)", "note": "No path was found."}, {"member": "Si₀.₅Ge₀.₅(100), with OH on each dimer's Si and H on its Ge, on alternate sides of the row; site 6; (*GeH)(*Si)₂Si(OH); bond to *Si (a back bond)", "note": "Its own record lists a doubt. ", "r²SCAN+rVV10": 0.69, "HSE06-D3(BJ)": 0.81, "rev-vdW-DF2": 0.7, "RPBE": 1.08, "ωB97M-V": 0.92}], "agreement": {"margin": 0.03, "all methods but CCSD(T) on a cluster and RPBE": {"on_each_member's_sign": {"agree": 2, "disagree": 0}, "on_each_pair's_order": {"agree": 1, "disagree": 0}}, "all methods": {"on_each_member's_sign": {"agree": 2, "disagree": 0}, "on_each_pair's_order": {"agree": 1, "disagree": 0}}, "HSE06-D3(BJ) against r²SCAN+rVV10": {"on_each_member's_sign": {"agree": 2, "disagree": 0}, "on_each_pair's_order": {"agree": 1, "disagree": 0}, "mean_difference": 0.11, "mean_absolute_difference_as_percent_of_the_mean_size": 13.0, "mean_absolute_difference_in_changes_between_members_as_percent_of_their_mean_size": 6.5}, "rev-vdW-DF2 against r²SCAN+rVV10": {"on_each_member's_sign": {"agree": 2, "disagree": 0}, "on_each_pair's_order": {"agree": 1, "disagree": 0}, "mean_difference": -0.02, "mean_absolute_difference_as_percent_of_the_mean_size": 3.6, "mean_absolute_difference_in_changes_between_members_as_percent_of_their_mean_size": 19.4}, "ωB97M-V against r²SCAN+rVV10": {"on_each_member's_sign": {"agree": 2, "disagree": 0}, "on_each_pair's_order": {"agree": 1, "disagree": 0}, "mean_difference": 0.2, "mean_absolute_difference_as_percent_of_the_mean_size": 23.7, "mean_absolute_difference_in_changes_between_members_as_percent_of_their_mean_size": 19.4}, "RPBE against r²SCAN+rVV10": {"on_each_member's_sign": {"agree": 2, "disagree": 0}, "on_each_pair's_order": {"agree": 1, "disagree": 0}, "mean_difference": 0.28, "mean_absolute_difference_as_percent_of_the_mean_size": 33.1, "mean_absolute_difference_in_changes_between_members_as_percent_of_their_mean_size": 71.0}}}, {"quantity": "the saddle's energy from the gas, in eV", "methods_and_checks": [{"for": ["Si(100)-(2×1), with one OH and one H on each dimer, and every OH on the same side of the row; site 1; (*Si)₂(*SiH)Si(OH); bond to *Si (a back bond)", "Si₀.₅Ge₀.₅(100), with OH on each dimer's Si and H on its Ge, on alternate sides of the row; site 6; (*GeH)(*Si)₂Si(OH); bond to *GeH (a dimer bond)", "Si₀.₅Ge₀.₅(100), with OH on each dimer's Si and H on its Ge, on alternate sides of the row; site 6; (*GeH)(*Si)₂Si(OH); bond to *Si (a back bond)"], "about": "Plane-wave PAW DFT on slabs in the DFT code, with no zero-point terms. A learned potential proposed the structures, r²SCAN+rVV10 converged them, and any other method is a single point on those. Where 17 saddles from the same search were set against experiments, mostly for small molecules on silicon and metals, r²SCAN+rVV10's energy from the gas was off by 0.38 eV on average (70% of their mean size), and too low in 16. Against seven measured activation energies of eliminations from silanes, halodisilanes and germanes in the gas, r²SCAN+rVV10 with zero-point terms was off by 0.18 eV on average (8%), and missed our mark on the changes between like reactions (0.28 eV off, or about 100% of their mean size). On those molecules ωB97M-V (7%) and CCSD(T) (5%) met our marks. The highest step of one atom's removal didn't predict the measured activation energies of eight whole etches of Si and SiO₂, and missed our mark. Three of those, all by halogens or their atoms, had a stage for which no path to a stable product was found, and the other five were off by 0.8 eV on average (about 80%). RPBE has no dispersion term, so can put a state that dispersion binds, as it does a large adsorbed molecule, far too high. The methods' agreement is therefore also counted without it."}, {"for": ["Si(100)-(2×1), with one OH and one H on each dimer, and every OH on the same side of the row; site 1; (*Si)₂(*SiH)Si(OH); bond to *SiH (a dimer bond)"], "about": "Plane-wave PAW DFT on slabs in the DFT code, with no zero-point terms. A learned potential proposed the structures, r²SCAN+rVV10 converged them, and any other method is a single point on those. Where 17 saddles from the same search were set against experiments, mostly for small molecules on silicon and metals, r²SCAN+rVV10's energy from the gas was off by 0.38 eV on average (70% of their mean size), and too low in 16. Against seven measured activation energies of eliminations from silanes, halodisilanes and germanes in the gas, r²SCAN+rVV10 with zero-point terms was off by 0.18 eV on average (8%), and missed our mark on the changes between like reactions (0.28 eV off, or about 100% of their mean size). On those molecules ωB97M-V (7%) and CCSD(T) (5%) met our marks. The highest step of one atom's removal didn't predict the measured activation energies of eight whole etches of Si and SiO₂, and missed our mark. Three of those, all by halogens or their atoms, had a stage for which no path to a stable product was found, and the other five were off by 0.8 eV on average (about 80%). RPBE has no dispersion term, so can put a state that dispersion binds, as it does a large adsorbed molecule, far too high. The methods' agreement is therefore also counted without it. A value “on a cluster” is a hybrid's on the slab, corrected to the named method on a cluster that is cut from it, and so isn't independent of that hybrid's."}], "members": [{"member": "Si(100)-(2×1), with one OH and one H on each dimer, and every OH on the same side of the row; site 1; (*Si)₂(*SiH)Si(OH); bond to *Si (a back bond)", "note": "No path was found."}, {"member": "Si(100)-(2×1), with one OH and one H on each dimer, and every OH on the same side of the row; site 1; (*Si)₂(*SiH)Si(OH); bond to *SiH (a dimer bond)", "note": "In its adsorbed state a proton is shared or has passed to a base.", "r²SCAN+rVV10": 0.49, "CCSD(T) on a cluster": 0.8, "HSE06-D3(BJ)": 0.59, "rev-vdW-DF2": 0.47, "RPBE": 1.08, "ωB97M-V": 0.78}, {"member": "Si₀.₅Ge₀.₅(100), with OH on each dimer's Si and H on its Ge, on alternate sides of the row; site 6; (*GeH)(*Si)₂Si(OH); bond to *GeH (a dimer bond)", "note": "No path was found."}, {"member": "Si₀.₅Ge₀.₅(100), with OH on each dimer's Si and H on its Ge, on alternate sides of the row; site 6; (*GeH)(*Si)₂Si(OH); bond to *Si (a back bond)", "note": "Its own record lists a doubt. ", "r²SCAN+rVV10": 0.25, "HSE06-D3(BJ)": 0.31, "rev-vdW-DF2": 0.28, "RPBE": 1.0, "ωB97M-V": 0.54}], "agreement": {"margin": 0.03, "all methods but CCSD(T) on a cluster and RPBE": {"on_each_member's_sign": {"agree": 2, "disagree": 0}, "on_each_pair's_order": {"agree": 1, "disagree": 0}}, "all methods": {"on_each_member's_sign": {"agree": 2, "disagree": 0}, "on_each_pair's_order": {"agree": 1, "disagree": 0}}, "HSE06-D3(BJ) against r²SCAN+rVV10": {"on_each_member's_sign": {"agree": 2, "disagree": 0}, "on_each_pair's_order": {"agree": 1, "disagree": 0}, "mean_difference": 0.08, "mean_absolute_difference_as_percent_of_the_mean_size": 21.6, "mean_absolute_difference_in_changes_between_members_as_percent_of_their_mean_size": 16.7}, "rev-vdW-DF2 against r²SCAN+rVV10": {"on_each_member's_sign": {"agree": 2, "disagree": 0}, "on_each_pair's_order": {"agree": 1, "disagree": 0}, "mean_difference": 0.005, "mean_absolute_difference_as_percent_of_the_mean_size": 6.8, "mean_absolute_difference_in_changes_between_members_as_percent_of_their_mean_size": 20.8}, "ωB97M-V against r²SCAN+rVV10": {"on_each_member's_sign": {"agree": 2, "disagree": 0}, "on_each_pair's_order": {"agree": 1, "disagree": 0}, "mean_difference": 0.29, "mean_absolute_difference_as_percent_of_the_mean_size": 78.4, "mean_absolute_difference_in_changes_between_members_as_percent_of_their_mean_size": 0.0}, "RPBE against r²SCAN+rVV10": {"on_each_member's_sign": {"agree": 2, "disagree": 0}, "on_each_pair's_order": {"agree": 1, "disagree": 0}, "mean_difference": 0.67, "mean_absolute_difference_as_percent_of_the_mean_size": 181.1, "mean_absolute_difference_in_changes_between_members_as_percent_of_their_mean_size": 66.7}}}, {"quantity": "the adsorption energy, in eV", "methods_and_checks": [{"for": ["Si(100)-(2×1), with one OH and one H on each dimer, and every OH on the same side of the row; site 1; (*Si)₂(*SiH)Si(OH); bond to *Si (a back bond)", "Si₀.₅Ge₀.₅(100), with OH on each dimer's Si and H on its Ge, on alternate sides of the row; site 6; (*GeH)(*Si)₂Si(OH); bond to *Si (a back bond)"], "about": "Plane-wave PAW DFT on slabs in the DFT code, with no zero-point terms. A learned potential proposed the structures, r²SCAN+rVV10 converged them, and any other method is a single point on those. Where 17 saddles from the same search were set against experiments, mostly for small molecules on silicon and metals, r²SCAN+rVV10's energy from the gas was off by 0.38 eV on average (70% of their mean size), and too low in 16. Against seven measured activation energies of eliminations from silanes, halodisilanes and germanes in the gas, r²SCAN+rVV10 with zero-point terms was off by 0.18 eV on average (8%), and missed our mark on the changes between like reactions (0.28 eV off, or about 100% of their mean size). On those molecules ωB97M-V (7%) and CCSD(T) (5%) met our marks. The highest step of one atom's removal didn't predict the measured activation energies of eight whole etches of Si and SiO₂, and missed our mark. Three of those, all by halogens or their atoms, had a stage for which no path to a stable product was found, and the other five were off by 0.8 eV on average (about 80%). RPBE has no dispersion term, so can put a state that dispersion binds, as it does a large adsorbed molecule, far too high. The methods' agreement is therefore also counted without it."}, {"for": ["Si(100)-(2×1), with one OH and one H on each dimer, and every OH on the same side of the row; site 1; (*Si)₂(*SiH)Si(OH); bond to *SiH (a dimer bond)"], "about": "Plane-wave PAW DFT on slabs in the DFT code, with no zero-point terms. A learned potential proposed the structures, r²SCAN+rVV10 converged them, and any other method is a single point on those. Where 17 saddles from the same search were set against experiments, mostly for small molecules on silicon and metals, r²SCAN+rVV10's energy from the gas was off by 0.38 eV on average (70% of their mean size), and too low in 16. Against seven measured activation energies of eliminations from silanes, halodisilanes and germanes in the gas, r²SCAN+rVV10 with zero-point terms was off by 0.18 eV on average (8%), and missed our mark on the changes between like reactions (0.28 eV off, or about 100% of their mean size). On those molecules ωB97M-V (7%) and CCSD(T) (5%) met our marks. The highest step of one atom's removal didn't predict the measured activation energies of eight whole etches of Si and SiO₂, and missed our mark. Three of those, all by halogens or their atoms, had a stage for which no path to a stable product was found, and the other five were off by 0.8 eV on average (about 80%). RPBE has no dispersion term, so can put a state that dispersion binds, as it does a large adsorbed molecule, far too high. The methods' agreement is therefore also counted without it. A value “on a cluster” is a hybrid's on the slab, corrected to the named method on a cluster that is cut from it, and so isn't independent of that hybrid's."}], "members": [{"member": "Si(100)-(2×1), with one OH and one H on each dimer, and every OH on the same side of the row; site 1; (*Si)₂(*SiH)Si(OH); bond to *Si (a back bond)", "note": "Its own record lists a doubt.", "rev-vdW-DF2": -0.48, "RPBE": -0.09}, {"member": "Si(100)-(2×1), with one OH and one H on each dimer, and every OH on the same side of the row; site 1; (*Si)₂(*SiH)Si(OH); bond to *SiH (a dimer bond)", "note": "In its adsorbed state a proton is shared or has passed to a base.", "CCSD(T) on a cluster": -0.38, "rev-vdW-DF2": -0.48, "RPBE": -0.08}, {"member": "Si₀.₅Ge₀.₅(100), with OH on each dimer's Si and H on its Ge, on alternate sides of the row; site 6; (*GeH)(*Si)₂Si(OH); bond to *Si (a back bond)", "note": "Its own record lists a doubt.", "r²SCAN+rVV10": -0.45, "HSE06-D3(BJ)": -0.5, "rev-vdW-DF2": -0.42, "RPBE": -0.08, "ωB97M-V": -0.38}]}, {"quantity": "the reaction energy, in eV", "methods_and_checks": [{"for": ["Si(100)-(2×1), with one OH and one H on each dimer, and every OH on the same side of the row; site 1; (*Si)₂(*SiH)Si(OH); bond to *Si (a back bond)", "Si₀.₅Ge₀.₅(100), with OH on each dimer's Si and H on its Ge, on alternate sides of the row; site 6; (*GeH)(*Si)₂Si(OH); bond to *GeH (a dimer bond)", "Si₀.₅Ge₀.₅(100), with OH on each dimer's Si and H on its Ge, on alternate sides of the row; site 6; (*GeH)(*Si)₂Si(OH); bond to *Si (a back bond)"], "about": "Plane-wave PAW DFT on slabs in the DFT code, with no zero-point terms. A learned potential proposed the structures, r²SCAN+rVV10 converged them, and any other method is a single point on those. Where 17 saddles from the same search were set against experiments, mostly for small molecules on silicon and metals, r²SCAN+rVV10's energy from the gas was off by 0.38 eV on average (70% of their mean size), and too low in 16. Against seven measured activation energies of eliminations from silanes, halodisilanes and germanes in the gas, r²SCAN+rVV10 with zero-point terms was off by 0.18 eV on average (8%), and missed our mark on the changes between like reactions (0.28 eV off, or about 100% of their mean size). On those molecules ωB97M-V (7%) and CCSD(T) (5%) met our marks. The highest step of one atom's removal didn't predict the measured activation energies of eight whole etches of Si and SiO₂, and missed our mark. Three of those, all by halogens or their atoms, had a stage for which no path to a stable product was found, and the other five were off by 0.8 eV on average (about 80%). RPBE has no dispersion term, so can put a state that dispersion binds, as it does a large adsorbed molecule, far too high. The methods' agreement is therefore also counted without it."}, {"for": ["Si(100)-(2×1), with one OH and one H on each dimer, and every OH on the same side of the row; site 1; (*Si)₂(*SiH)Si(OH); bond to *SiH (a dimer bond)"], "about": "Plane-wave PAW DFT on slabs in the DFT code, with no zero-point terms. A learned potential proposed the structures, r²SCAN+rVV10 converged them, and any other method is a single point on those. Where 17 saddles from the same search were set against experiments, mostly for small molecules on silicon and metals, r²SCAN+rVV10's energy from the gas was off by 0.38 eV on average (70% of their mean size), and too low in 16. Against seven measured activation energies of eliminations from silanes, halodisilanes and germanes in the gas, r²SCAN+rVV10 with zero-point terms was off by 0.18 eV on average (8%), and missed our mark on the changes between like reactions (0.28 eV off, or about 100% of their mean size). On those molecules ωB97M-V (7%) and CCSD(T) (5%) met our marks. The highest step of one atom's removal didn't predict the measured activation energies of eight whole etches of Si and SiO₂, and missed our mark. Three of those, all by halogens or their atoms, had a stage for which no path to a stable product was found, and the other five were off by 0.8 eV on average (about 80%). RPBE has no dispersion term, so can put a state that dispersion binds, as it does a large adsorbed molecule, far too high. The methods' agreement is therefore also counted without it. A value “on a cluster” is a hybrid's on the slab, corrected to the named method on a cluster that is cut from it, and so isn't independent of that hybrid's."}], "members": [{"member": "Si(100)-(2×1), with one OH and one H on each dimer, and every OH on the same side of the row; site 1; (*Si)₂(*SiH)Si(OH); bond to *Si (a back bond)", "note": "Its own record lists a doubt.", "r²SCAN+rVV10": -0.63, "HSE06-D3(BJ)": -0.58, "rev-vdW-DF2": -0.56, "RPBE": 0.08, "ωB97M-V": -0.68}, {"member": "Si(100)-(2×1), with one OH and one H on each dimer, and every OH on the same side of the row; site 1; (*Si)₂(*SiH)Si(OH); bond to *SiH (a dimer bond)", "note": "In its adsorbed state a proton is shared or has passed to a base.", "r²SCAN+rVV10": -1.04, "CCSD(T) on a cluster": -1.09, "HSE06-D3(BJ)": -1.04, "rev-vdW-DF2": -0.93, "RPBE": -0.24, "ωB97M-V": -1.15}, {"member": "Si₀.₅Ge₀.₅(100), with OH on each dimer's Si and H on its Ge, on alternate sides of the row; site 6; (*GeH)(*Si)₂Si(OH); bond to *GeH (a dimer bond)", "note": "Its own record lists a doubt.", "r²SCAN+rVV10": -1.11, "HSE06-D3(BJ)": -1.12, "rev-vdW-DF2": -0.97, "RPBE": -0.31, "ωB97M-V": -1.21}, {"member": "Si₀.₅Ge₀.₅(100), with OH on each dimer's Si and H on its Ge, on alternate sides of the row; site 6; (*GeH)(*Si)₂Si(OH); bond to *Si (a back bond)", "note": "Its own record lists a doubt. It's to the lowest product found, which is at another bond or site than the path. The path's own is -0.37 eV in r²SCAN+rVV10.", "r²SCAN+rVV10": -0.7, "HSE06-D3(BJ)": -0.67, "rev-vdW-DF2": -0.62, "RPBE": -0.06, "ωB97M-V": -0.78}], "agreement": {"margin": 0.03, "all methods but RPBE and CCSD(T) on a cluster": {"on_each_member's_sign": {"agree": 4, "disagree": 0}, "on_each_pair's_order": {"agree": 6, "disagree": 0}}, "all methods": {"on_each_member's_sign": {"agree": 3, "disagree": 1}, "on_each_pair's_order": {"agree": 6, "disagree": 0}}, "HSE06-D3(BJ) against r²SCAN+rVV10": {"on_each_member's_sign": {"agree": 4, "disagree": 0}, "on_each_pair's_order": {"agree": 6, "disagree": 0}, "mean_difference": 0.0175, "mean_absolute_difference_as_percent_of_the_mean_size": 2.6, "mean_absolute_difference_in_changes_between_members_as_percent_of_their_mean_size": 11.8}, "rev-vdW-DF2 against r²SCAN+rVV10": {"on_each_member's_sign": {"agree": 4, "disagree": 0}, "on_each_pair's_order": {"agree": 6, "disagree": 0}, "mean_difference": 0.1, "mean_absolute_difference_as_percent_of_the_mean_size": 11.5, "mean_absolute_difference_in_changes_between_members_as_percent_of_their_mean_size": 13.5}, "ωB97M-V against r²SCAN+rVV10": {"on_each_member's_sign": {"agree": 4, "disagree": 0}, "on_each_pair's_order": {"agree": 6, "disagree": 0}, "mean_difference": -0.085, "mean_absolute_difference_as_percent_of_the_mean_size": 9.8, "mean_absolute_difference_in_changes_between_members_as_percent_of_their_mean_size": 11.2}, "RPBE against r²SCAN+rVV10": {"on_each_member's_sign": {"agree": 3, "disagree": 1}, "on_each_pair's_order": {"agree": 6, "disagree": 0}, "mean_difference": 0.738, "mean_absolute_difference_as_percent_of_the_mean_size": 84.8, "mean_absolute_difference_in_changes_between_members_as_percent_of_their_mean_size": 32.0}}}]}